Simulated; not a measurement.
{"formula": "SrLaZn", "space_group": "I4mm", "property": "a calculation that gave no result", "of": {"calculation": "magnetocrystalline anisotropy", "settings": {"functional": "r2SCAN", "self-consistent": false}}, "method": {"name": "magnetocrystalline anisotropy, for the crystal as relaxed in r²SCAN", "program": "dft"}, "caution": "The crystal's structure or ground state is in some doubt; see the notes after the results.", "structure": {"cell": {"a": 3.821, "c": 14.088}, "sites": [["Sr", "2a", 0, 0, 0], ["La", "2a", 0, 0, 0.261], ["Zn", "2a", 0, 0, 0.644]], "relaxed_in": "r²SCAN", "starting_structure": "a calculated one from the Alexandria database"}, "ground_state": {"method": "r²SCAN", "program": "dft", "energy_above_hull_meV_per_atom": 70, "magnetic_order": "ferromagnetic", "kind_of_order_is_decided_in_this_method": false}, "notes_on_the_results": {"notes": ["The anisotropy is not settled, since the spins' response to spin–orbit coupling could not be solved.", "The remaining notes are on the crystal's structure and ground state.", "The magnetic order is undecided, since a rougher run with opposed spins, which are slight within the atomic spheres, ended near or below parallel spins and wasn't followed up. DFT often gives a metal weak moments that the real one lacks, so this one's may not be real."]}, "run_times": {"this_calculation": ["r²SCAN single point with force-theorem magnetic anisotropy, stopped by an error (3 atoms, 512 k-points, spin-polarised): 34 s on 16 vCPUs (Intel Xeon)."]}}